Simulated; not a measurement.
{"formula": "CaNiSb", "space_group": "Pnma", "property": "electric field gradients and quadrupole couplings", "method": {"name": "r²SCAN", "program": "our DFT code", "known_error": "In our tests on 74 crystals, 83 quadrupole couplings of various elements lay typically 10% from the measured ones, and within 25% four times in five, though small ones can be far off."}, "notes": ["The gradients are for atoms at rest. Vzz is the tensor's principal value of largest size. A coupling is the size of eQVzz/h, for the isotope's tabulated quadrupole moment Q (Stone, IAEA, INDC(NDS)-0833, 2021).", "Spin–orbit coupling is left out, which can move the gradients at and beside Sb. In our tests it moved some heavy elements' by next to nothing, and Bi's in Bi₂Se₃ by over half.", "The gradient at Ni is less sure than the known error says. In our repeats of gradients over 0.3 × 10²¹ V/m² that passed our other checks, our DFT code's and VASP's sizes differed by over a quarter at 17 of 48 sites of Ni and 12 of 44 of Ir, against 4% of all others."], "caution": "Some of these results are doubtful; see the notes after them.", "structure": {"cell": {"a": 7.335, "b": 4.458, "c": 7.558}, "sites": [["Ca", "4c", 0.0112, 0.25, 0.1987], ["Ni", "4c", 0.3247, 0.25, 0.9195], ["Sb", "4c", 0.1942, 0.25, 0.5936]], "relaxed_in": "r²SCAN", "starting_structure": "a calculated one from the Open Quantum Materials Database"}, "values": {"sites": {"Ca": {"Vzz_1e21_V_per_m2": 0.57, "asymmetry": 0.39, "isotope": "43Ca", "quadrupole_coupling_size_MHz": 0.563, "highest_NQR_line_MHz": 0.119}, "Ni": {"Vzz_1e21_V_per_m2": 2.48, "asymmetry": 0.6, "isotope": "61Ni", "quadrupole_coupling_size_MHz": 9.72, "highest_NQR_line_MHz": 5.14}, "Sb": {"Vzz_1e21_V_per_m2": 7.53, "asymmetry": 0.2, "Vzz_axis": "at 74° to its shortest bond (to Ni)", "isotope": "121Sb", "quadrupole_coupling_size_MHz": 98.8, "highest_NQR_line_MHz": 29.4}}}, "ground_state": {"method": "r²SCAN", "program": "our DFT code", "energy_above_hull_meV_per_atom": 15, "magnetic_order": "none"}, "notes_on_the_results": {"notes": ["By Löwdin's projections, Sb's p orbital along the axis of Vzz holds 1.28 electrons, and the two across it 1.34 each on average. These counts move charge from anions to cations, so they compare only between sites with like neighbours, and to about 0.03 electron. In our tests an imbalance of under 0.2 electron followed the gradient poorly.", "At Ca and Ni, a coarser mesh of k-points may change the gradient by up to a quarter, or by 0.04 × 10²¹ V/m² where it is small."]}, "run_times": {"this_property": ["Our DFT code, r²SCAN single point with electric field gradients (12 atoms, 720 k-points): 24 s on 16 vCPUs (AMD EPYC).", "Our DFT code, r²SCAN single point with electric field gradients (12 atoms, 350 k-points): 35 s on 4 vCPUs (AMD EPYC).", "Our DFT code, r²SCAN single point (12 atoms, 350 k-points): 51 s on 4 vCPUs (AMD EPYC).", "Together these used 12 vCPU-minutes."]}}